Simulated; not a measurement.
{"material": "ScZn on c-BN(110)", "family": "contacts to nitride semiconductors", "design": {"semiconductor": "c-BN", "face": "(110)", "contact": "ScZn"}, "name": "ScZn on c-BN(110)", "semiconductor": "c-BN", "semiconductor_face": "(110)", "contact": "ScZn", "contact_structure": "relaxed from COD 1527719", "contact_space_group": "Pm-3m", "spin": "none, so any magnetic order is left out", "terminating_element": null, "segregated_element": null, "method": "Periodic cells of alternating semiconductor and contact, each with two interfaces and its own orientation of the contact, which takes the strain. The learned potential PET-MAD chose each cell's endings and arrangement. Our DFT code then relaxed all but the semiconductor's middle in r²SCAN (PAW, 480 eV). A barrier joins r²SCAN's Fermi level to the bulk's HSE06 band edges through the electrostatic potential in that middle, with spin–orbit coupling in the valence edge. It and the interface energy are means of the cell's two interfaces. The interface energy is against the bulk semiconductor and the strained contact, whose strain energy is the learned potential's, at the chemical potentials given, which are in the middle of any range that is left free, and against the pure element for any added atoms. That with no reservoir has each cell at the potentials that favour it least, of those that the two crystals allow. A relaxation has settled once its forces are under 0.12 eV/Å and the next step promises under 0.03 eV, or once they are under 0.35 eV/Å and two steps have gained under 0.03 eV.", "check_against_measurements": {"summary": "This method failed its comparison with measurements on such contacts. Against published electron barriers of 13 contacts on GaN and AlN, it was 1.16 eV off (root mean square), though studies of n-type and p-type layers differ by more than that among themselves. Within one study, the difference between two contacts was 1.00 eV off, which is worse than the 0.42 eV of predicting none. AlGaN₂, BN, most compounds and interface energies are unchecked. That comparison came before the search was made to favour stoichiometric faces, and a rerun of most of its cases was still worse than predicting none. The calculated gaps of GaN and AlN are 3.15 and 5.61 eV, against a measured 3.43 (Liu et al., MRS Proceedings) and 6.02 (Physical Review B 82, 075208, 2010). So these values are this method's, and aren't known to be a real contact's.", "properties": {}}, "notes": ["with one cell, the barrier is that of the arrangement found, and another search could give a different one", "every interface is clean and at 0 K; the search lets the outer 3 to 4 Å of each crystal mix, which for a reactive metal can take up most or all of the contact, as that may be only 11 Å thick", "the search is short and can miss the lowest arrangement, and the barriers have no image lowering or band bending", "the k-mesh is shifted to leave out the zone's centre, so states at a band's very edge aren't sampled; a negative barrier means that the Fermi level lies in the band, and its size is rough", "VASP supplied the band edges' small steps from the k-mesh to the true extrema, and the spin–orbit shift", "in choosing the cells, any more or less N than a stoichiometric face has was priced at whichever end of the semiconductor's range of chemical potentials favours it least"], "electron_barrier_eV": 3.26, "hole_barrier_eV": 2.53, "hse06_band_gap_eV": 5.78, "interface_energy_J_per_m2": 2.06, "interface_energy_with_no_reservoir_J_per_m2": 2.56, "values_are": "means over the cells", "cells_without_a_result": 0, "barrier_standard_error_eV": 0.27, "barrier_standard_error_is": "from the 0.27 eV by which such a contact's cells usually scatter", "chemical_potentials_against_the_elements_eV": {"B": -1.32, "N": -1.32, "Sc": -0.43, "Zn": -0.43}, "cells": [{"contact_face": "(100)", "contact_strains_percent": [2.9, -3.0], "area_angstrom2": 55.4, "formula": "B90N91Sc25Zn20", "electron_barrier_eV": 3.26, "hole_barrier_eV": 2.53, "interface_energy_J_per_m2": 2.06, "rough_electron_barriers_at_the_semiconductors_upper_and_lower_faces_from_the_field_in_its_middle_eV": [3.34, 3.17], "k_mesh": [4, 4, 1], "largest_force_eV_per_angstrom": 0.228, "relaxation_settled": true, "thickest_mixed_layer_angstrom": 0.6, "contact_atoms": 45, "contact_atoms_over_3.6_angstrom_from_the_semiconductors": 28, "structure_from_the_learned_potential": {"lattice_angstrom": [[0.0, 7.227, 0.0], [-7.665, 0.0, 0.0], [-1.093, 0.978, 35.045]], "species": ["Zn", "Zn", "Zn", "Zn", "Zn", "Sc", "Sc", "Sc", "Sc", "B", "Sc", "N", "N", "N", "N", "N", "B", "N", "B", "B", "B", "B", "B", "N", "N", "N", "N", "B", "N", "B", "B", "N", "B", "B", "B", "N", "N", "N", "B", "N", "N", "N", "B", "B", "B", "B", "B", "N", "N", "B", "B", "B", "B", "N", "N", "N", "N", "B", "B", "N", "N", "B", "B", "B", "N", "B", "N", "N", "N", "B", "N", "N", "N", "N", "N", "N", "B", "B", "B", "B", "B", "B", "N", "N", "N", "N", "N", "N", "B", "B", "B", "B", "B", "B", "N", "N", "N", "N", "N", "N", "B", "B", "B", "B", "B", "B", "N", "N", "N", "N", "N", "N", "B", "B", "B", "B", "B", "B", "N", "N", "N", "N", "N", "N", "B", "B", "B", "B", "B", "B", "N", "N", "N", "N", "N", "N", "B", "B", "B", "B", "B", "B", "N", "B", "B", "N", "B", "N", "N", "B", "B", "N", "N", "B", "B", "N", "B", "N", "N", "B", "B", "N", "N", "B", "N", "B", "N", "N", "B", "B", "N", "B", "B", "B", "N", "B", "N", "N", "B", "B", "B", "N", "N", "N", "B", "B", "N", "N", "N", "Sc", "B", "N", "Sc", "Sc", "Sc", "Sc", "Zn", "Zn", "Zn", "Zn", "Zn", "Sc", "Sc", "Sc", "Sc", "Sc", "Zn", "Zn", "Zn", "Zn", "Zn", "Sc", "Sc", "Sc", "Sc", "Sc", "Zn", "Zn", "Zn", "Zn", "Zn", "Sc", "Sc", "Sc", "Sc", "Sc"], "cartesian_positions_angstrom": [[-4.486, 2.92, -13.193], [-7.431, 1.395, -13.178], [-1.492, 4.392, -13.071], [-5.823, 5.626, -13.06], [-3.028, 6.834, -12.907], [-2.254, 2.161, -11.651], [-0.601, 6.563, -11.543], [-6.693, 3.389, -11.412], [-5.119, 0.594, -11.346], [-2.725, 0.153, -10.72], [-3.891, 4.953, -10.431], [-5.098, 2.595, -9.672], [-5.193, 6.408, -9.648], [-2.451, 6.376, -9.656], [0.003, 2.678, -9.561], [-2.554, 2.716, -9.558], [-3.75, 1.783, -9.541], [-0.003, 6.255, -9.534], [-6.363, 5.554, -9.469], [-6.388, 1.897, -9.411], [-1.28, 1.918, -9.399], [-1.273, 5.554, -9.354], [-5.1, -0.032, -8.326], [-6.379, 4.485, -8.332], [-3.818, 0.865, -8.29], [-1.297, 4.502, -8.286], [-3.848, 4.436, -8.276], [-5.094, 3.598, -8.273], [-6.401, 0.883, -8.288], [-2.588, 3.609, -8.276], [-7.67, 3.624, -8.285], [-1.279, 0.887, -8.287], [-2.559, -0.011, -8.279], [-7.662, 0.003, -8.272], [-3.838, 5.389, -7.046], [-5.108, 6.306, -7.034], [-2.552, 6.308, -7.035], [-5.123, 2.682, -7.021], [-6.372, 5.417, -7.005], [0.011, 6.32, -7.016], [-2.552, 2.69, -7.003], [-0.008, 2.717, -7.015], [-3.834, 1.787, -7.002], [-6.396, 1.804, -6.986], [-1.274, 5.427, -6.974], [-1.28, 1.806, -6.978], [-5.106, -0.006, -5.744], [-6.386, 4.512, -5.752], [-3.834, 4.506, -5.745], [-7.664, 3.617, -5.73], [-2.558, 3.612, -5.733], [-2.551, 0.001, -5.74], [-5.106, 3.614, -5.739], [-6.388, 0.899, -5.74], [-1.272, 0.902, -5.738], [-1.279, 4.516, -5.732], [-3.832, 0.894, -5.74], [-7.664, -0.0, -5.722], [-3.827, 5.419, -4.473], [-2.549, 2.713, -4.468], [0.006, 2.716, -4.469], [-6.384, 5.418, -4.463], [-1.27, 1.811, -4.462], [-6.381, 1.812, -4.46], [-5.109, 6.318, -4.473], [-3.826, 1.812, -4.462], [-2.556, 6.329, -4.473], [-5.104, 2.715, -4.474], [0.004, 6.318, -4.463], [-1.28, 5.427, -4.451], [-1.278, 4.517, -3.194], [-1.278, 0.903, -3.194], [-6.387, 4.517, -3.194], [-6.387, 0.903, -3.194], [-3.832, 4.517, -3.194], [-3.832, 0.903, -3.194], [0.0, 0.0, -3.194], [0.0, 3.613, -3.194], [-5.11, 0.0, -3.194], [-5.11, 3.613, -3.194], [-2.555, 0.0, -3.194], [-2.555, 3.613, -3.194], [0.0, 6.323, -1.916], [0.0, 2.71, -1.916], [-5.11, 6.323, -1.916], [-5.11, 2.71, -1.916], [-2.555, 6.323, -1.916], [-2.555, 2.71, -1.916], [-6.387, 1.807, -1.916], [-6.387, 5.42, -1.916], [-3.832, 1.807, -1.916], [-3.832, 5.42, -1.916], [-1.278, 1.807, -1.916], [-1.278, 5.42, -1.916], [-6.387, 0.903, -0.639], [-6.387, 4.517, -0.639], [-3.832, 0.903, -0.639], [-3.832, 4.517, -0.639], [-1.278, 0.903, -0.639], [-1.278, 4.517, -0.639], [-5.11, 3.613, -0.639], [-5.11, 7.227, -0.639], [-2.555, 3.613, -0.639], [-2.555, 7.227, -0.639], [0.0, 3.613, -0.639], [0.0, 7.227, -0.639], [-5.11, 2.71, 0.639], [-5.11, 6.323, 0.639], [-2.555, 2.71, 0.639], [-2.555, 6.323, 0.639], [-7.665, 2.71, 0.639], [-7.665, 6.323, 0.639], [-3.832, 5.42, 0.639], [-3.832, 1.807, 0.639], [-1.278, 5.42, 0.639], [-1.278, 1.807, 0.639], [-6.387, 5.42, 0.639], [-6.387, 1.807, 0.639], [-3.832, 4.517, 1.916], [-3.832, 0.903, 1.916], [-1.278, 4.517, 1.916], [-1.278, 0.903, 1.916], [-6.387, 4.517, 1.916], [-6.387, 0.903, 1.916], [-2.555, 0.0, 1.916], [-2.555, 3.613, 1.916], [0.0, 0.0, 1.916], [0.0, 3.613, 1.916], [-5.11, 0.0, 1.916], [-5.11, 3.613, 1.916], [-2.555, 6.323, 3.194], [-2.555, 2.71, 3.194], [0.0, 6.323, 3.194], [0.0, 2.71, 3.194], [-5.11, 6.323, 3.194], [-5.11, 2.71, 3.194], [-1.278, 1.807, 3.194], [-1.278, 5.42, 3.194], [-6.387, 1.807, 3.194], [-6.387, 5.42, 3.194], [-3.832, 1.807, 3.194], [-3.832, 5.42, 3.194], [-1.271, 4.506, 4.463], [-2.551, 3.606, 4.458], [-2.563, 0.005, 4.456], [-3.828, 4.504, 4.456], [-5.113, 0.003, 4.456], [-6.377, 4.512, 4.468], [-6.393, 0.904, 4.474], [-7.662, 0.002, 4.462], [0.018, 3.606, 4.471], [-3.835, 0.906, 4.472], [-1.28, 0.898, 4.476], [-5.107, 3.597, 4.473], [-1.274, 5.423, 5.703], [-5.099, 6.32, 5.722], [-3.83, 5.424, 5.695], [-2.551, 6.337, 5.738], [-2.553, 2.707, 5.744], [-1.272, 1.822, 5.716], [-6.378, 5.416, 5.728], [-0.005, 6.316, 5.755], [0.0, 2.699, 5.767], [-3.83, 1.803, 5.748], [-5.107, 2.684, 5.766], [-6.393, 1.782, 5.789], [-3.838, 4.503, 6.979], [-1.286, 4.5, 7.004], [-2.57, 3.619, 6.99], [-5.127, -0.001, 7.004], [-6.379, 4.482, 6.997], [-2.57, 0.012, 7.013], [-5.108, 3.594, 7.014], [-7.625, 0.001, 7.02], [-6.383, 0.84, 7.036], [-7.65, 3.599, 7.039], [-3.844, 0.894, 7.049], [-1.265, 0.886, 7.08], [-1.281, 5.536, 8.066], [-1.27, 2.034, 8.107], [-3.845, 5.495, 8.106], [-5.114, 6.306, 8.224], [-2.555, 2.698, 8.257], [-2.547, 6.244, 8.28], [-6.296, 5.366, 8.27], [-3.826, 1.808, 8.366], [-5.019, 2.863, 8.373], [-0.096, 2.811, 8.401], [-0.013, 6.181, 8.409], [-6.342, 1.465, 9.188], [-5.342, 3.926, 9.42], [-3.789, 1.052, 9.773], [-1.885, 0.059, 10.123], [-0.013, 4.345, 10.105], [-3.236, 3.126, 10.264], [-4.722, 6.094, 10.29], [-5.583, 3.572, 11.714], [-0.816, 2.256, 11.856], [-7.068, 6.787, 11.881], [-2.343, 5.221, 11.885], [-4.22, 1.084, 11.905], [-6.302, 1.631, 13.596], [-4.754, 5.929, 13.506], [-3.223, 3.073, 13.588], [-1.754, 0.186, 13.516], [-0.115, 4.509, 13.483], [-5.541, 3.796, 15.261], [-4.003, 0.889, 15.288], [-2.431, 5.244, 15.206], [-0.927, 2.353, 15.206], [-7.079, 6.672, 15.196], [-6.306, 1.622, 16.91], [-4.774, 5.939, 16.874], [-3.22, 3.076, 16.911], [-1.684, 0.189, 16.894], [-0.172, 4.52, 16.889], [-5.566, 3.784, 18.594], [-4.016, 0.888, 18.496], [-2.478, 5.244, 18.561], [-0.883, 2.351, 18.6], [-7.054, 6.698, 18.584], [-6.247, 1.616, 20.332], [-4.747, 5.949, 20.218], [-3.237, 3.013, 20.239], [-1.715, 0.199, 20.241], [-0.239, 4.562, 20.257]]}, "structure_relaxed_in_r2scan": {"lattice_angstrom": [[0.0, 7.227, 0.0], [-7.665, 0.0, 0.0], [-1.181, 0.909, 34.827]], "species": ["Zn", "Zn", "Zn", "Zn", "Zn", "Sc", "Sc", "Sc", "Sc", "B", "Sc", "N", "N", "N", "N", "N", "B", "N", "B", "B", "B", "B", "B", "N", "N", "N", "N", "B", "N", "B", "B", "N", "B", "B", "B", "N", "N", "N", "B", "N", "N", "N", "B", "B", "B", "B", "B", "N", "N", "B", "B", "B", "B", "N", "N", "N", "N", "B", "B", "N", "N", "B", "B", "B", "N", "B", "N", "N", "N", "B", "N", "N", "N", "N", "N", "N", "B", "B", "B", "B", "B", "B", "N", "N", "N", "N", "N", "N", "B", "B", "B", "B", "B", "B", "N", "N", "N", "N", "N", "N", "B", "B", "B", "B", "B", "B", "N", "N", "N", "N", "N", "N", "B", "B", "B", "B", "B", "B", "N", "N", "N", "N", "N", "N", "B", "B", "B", "B", "B", "B", "N", "N", "N", "N", "N", "N", "B", "B", "B", "B", "B", "B", "N", "B", "B", "N", "B", "N", "N", "B", "B", "N", "N", "B", "B", "N", "B", "N", "N", "B", "B", "N", "N", "B", "N", "B", "N", "N", "B", "B", "N", "B", "B", "B", "N", "B", "N", "N", "B", "B", "B", "N", "N", "N", "B", "B", "N", "N", "N", "Sc", "B", "N", "Sc", "Sc", "Sc", "Sc", "Zn", "Zn", "Zn", "Zn", "Zn", "Sc", "Sc", "Sc", "Sc", "Sc", "Zn", "Zn", "Zn", "Zn", "Zn", "Sc", "Sc", "Sc", "Sc", "Sc", "Zn", "Zn", "Zn", "Zn", "Zn", "Sc", "Sc", "Sc", "Sc", "Sc"], "cartesian_positions_angstrom": [[-4.471, 3.004, -13.19], [-7.233, 1.505, -13.179], [-1.216, 4.474, -13.045], [-5.682, 5.649, -13.073], [-2.804, 6.984, -12.861], [-2.208, 2.316, -11.632], [-0.359, 6.669, -11.547], [-6.695, 3.477, -11.363], [-4.995, 0.674, -11.335], [-2.506, 0.304, -10.634], [-3.931, 4.985, -10.385], [-5.124, 2.581, -9.693], [-5.188, 6.473, -9.664], [-2.443, 6.409, -9.648], [-0.019, 2.656, -9.582], [-2.56, 2.746, -9.538], [-3.747, 1.818, -9.532], [0.006, 6.296, -9.538], [-6.347, 5.54, -9.638], [-6.414, 1.882, -9.418], [-1.315, 1.821, -9.484], [-1.254, 5.595, -9.355], [-5.094, -0.011, -8.357], [-6.373, 4.497, -8.348], [-3.815, 0.891, -8.287], [-1.287, 4.526, -8.314], [-3.852, 4.449, -8.276], [-5.104, 3.612, -8.285], [-6.396, 0.895, -8.285], [-2.58, 3.63, -8.296], [-7.664, 3.626, -8.336], [-1.281, 0.898, -8.264], [-2.557, -0.001, -8.269], [-7.661, 0.013, -8.288], [-3.844, 5.4, -7.061], [-5.107, 6.313, -7.052], [-2.553, 6.307, -7.027], [-5.123, 2.689, -7.027], [-6.378, 5.416, -7.046], [0.003, 6.317, -7.022], [-2.548, 2.702, -7.007], [-0.0, 2.72, -7.027], [-3.829, 1.802, -7.014], [-6.396, 1.804, -7.0], [-1.274, 5.425, -6.995], [-1.276, 1.814, -7.001], [-5.106, -0.015, -5.762], [-6.381, 4.509, -5.76], [-3.835, 4.51, -5.749], [-7.66, 3.612, -5.75], [-2.559, 3.608, -5.747], [-2.557, -0.009, -5.741], [-5.105, 3.607, -5.747], [-6.386, 0.892, -5.74], [-1.274, 0.893, -5.742], [-1.276, 4.512, -5.743], [-3.831, 0.892, -5.748], [-7.661, -0.009, -5.742], [-3.835, 5.414, -4.478], [-2.552, 2.709, -4.466], [0.003, 2.708, -4.468], [-6.384, 5.414, -4.477], [-1.276, 1.801, -4.472], [-6.382, 1.805, -4.469], [-5.112, 6.32, -4.473], [-3.828, 1.801, -4.472], [-2.554, 6.316, -4.467], [-5.104, 2.707, -4.467], [0.004, 6.32, -4.466], [-1.275, 5.417, -4.468], [-1.278, 4.517, -3.194], [-1.278, 0.903, -3.194], [-6.387, 4.517, -3.194], [-6.387, 0.903, -3.194], [-3.832, 4.517, -3.194], [-3.832, 0.903, -3.194], [0.0, 0.0, -3.194], [0.0, 3.613, -3.194], [-5.11, 0.0, -3.194], [-5.11, 3.613, -3.194], [-2.555, 0.0, -3.194], [-2.555, 3.613, -3.194], [0.0, 6.323, -1.916], [0.0, 2.71, -1.916], [-5.11, 6.323, -1.916], [-5.11, 2.71, -1.916], [-2.555, 6.323, -1.916], [-2.555, 2.71, -1.916], [-6.387, 1.807, -1.916], [-6.387, 5.42, -1.916], [-3.832, 1.807, -1.916], [-3.832, 5.42, -1.916], [-1.278, 1.807, -1.916], [-1.278, 5.42, -1.916], [-6.387, 0.903, -0.639], [-6.387, 4.517, -0.639], [-3.832, 0.903, -0.639], [-3.832, 4.517, -0.639], [-1.278, 0.903, -0.639], [-1.278, 4.517, -0.639], [-5.11, 3.613, -0.639], [-5.11, 7.227, -0.639], [-2.555, 3.613, -0.639], [-2.555, 7.227, -0.639], [0.0, 3.613, -0.639], [0.0, 7.227, -0.639], [-5.11, 2.71, 0.639], [-5.11, 6.323, 0.639], [-2.555, 2.71, 0.639], [-2.555, 6.323, 0.639], [-7.665, 2.71, 0.639], [-7.665, 6.323, 0.639], [-3.832, 5.42, 0.639], [-3.832, 1.807, 0.639], [-1.278, 5.42, 0.639], [-1.278, 1.807, 0.639], [-6.387, 5.42, 0.639], [-6.387, 1.807, 0.639], [-3.832, 4.517, 1.916], [-3.832, 0.903, 1.916], [-1.278, 4.517, 1.916], [-1.278, 0.903, 1.916], [-6.387, 4.517, 1.916], [-6.387, 0.903, 1.916], [-2.555, 0.0, 1.916], [-2.555, 3.613, 1.916], [0.0, 0.0, 1.916], [0.0, 3.613, 1.916], [-5.11, 0.0, 1.916], [-5.11, 3.613, 1.916], [-2.555, 6.323, 3.194], [-2.555, 2.71, 3.194], [0.0, 6.323, 3.194], [0.0, 2.71, 3.194], [-5.11, 6.323, 3.194], [-5.11, 2.71, 3.194], [-1.278, 1.807, 3.194], [-1.278, 5.42, 3.194], [-6.387, 1.807, 3.194], [-6.387, 5.42, 3.194], [-3.832, 1.807, 3.194], [-3.832, 5.42, 3.194], [-1.275, 4.512, 4.462], [-2.555, 3.607, 4.468], [-2.556, 0.01, 4.471], [-3.83, 4.512, 4.463], [-5.115, 0.002, 4.465], [-6.386, 4.509, 4.464], [-6.392, 0.904, 4.468], [-7.662, 0.004, 4.472], [0.007, 3.604, 4.478], [-3.834, 0.904, 4.472], [-1.273, 0.907, 4.482], [-5.109, 3.603, 4.475], [-1.285, 5.432, 5.708], [-5.101, 6.321, 5.715], [-3.831, 5.43, 5.721], [-2.555, 6.344, 5.744], [-2.555, 2.709, 5.745], [-1.275, 1.821, 5.759], [-6.377, 5.418, 5.732], [-0.008, 6.312, 5.748], [0.003, 2.702, 5.766], [-3.833, 1.806, 5.76], [-5.114, 2.69, 5.761], [-6.397, 1.786, 5.788], [-3.835, 4.512, 6.976], [-1.282, 4.51, 6.987], [-2.567, 3.62, 7.018], [-5.123, 0.01, 7.01], [-6.374, 4.506, 6.99], [-2.572, 0.022, 7.054], [-5.105, 3.606, 7.01], [-7.652, 0.016, 7.011], [-6.397, 0.836, 7.016], [-7.637, 3.613, 7.056], [-3.842, 0.909, 7.055], [-1.264, 0.898, 7.095], [-1.292, 5.54, 8.044], [-1.255, 2.026, 8.267], [-3.874, 5.43, 8.176], [-5.126, 6.33, 8.216], [-2.549, 2.726, 8.263], [-2.56, 6.231, 8.291], [-6.307, 5.399, 8.25], [-3.81, 1.824, 8.361], [-5.012, 2.868, 8.364], [-0.074, 2.874, 8.384], [-0.028, 6.172, 8.431], [-6.362, 1.454, 9.122], [-5.202, 3.998, 9.348], [-3.804, 1.052, 9.751], [-1.876, 0.074, 10.071], [0.056, 4.336, 10.071], [-3.137, 3.125, 10.26], [-4.714, 6.156, 10.274], [-5.499, 3.614, 11.671], [-0.756, 2.226, 11.799], [-7.074, 6.809, 11.889], [-2.313, 5.257, 11.887], [-4.132, 1.119, 11.834], [-6.228, 1.657, 13.502], [-4.708, 5.943, 13.429], [-3.163, 3.098, 13.55], [-1.716, 0.222, 13.501], [-0.06, 4.523, 13.426], [-5.481, 3.804, 15.172], [-3.951, 0.894, 15.235], [-2.373, 5.265, 15.137], [-0.838, 2.366, 15.141], [-7.008, 6.707, 15.072], [-6.233, 1.648, 16.8], [-4.719, 5.93, 16.751], [-3.14, 3.076, 16.817], [-1.594, 0.19, 16.801], [-0.1, 4.554, 16.763], [-5.505, 3.816, 18.481], [-3.955, 0.867, 18.333], [-2.448, 5.268, 18.403], [-0.789, 2.366, 18.452], [-6.916, 6.706, 18.451], [-6.159, 1.604, 20.166], [-4.636, 5.968, 20.128], [-3.188, 3.016, 20.077], [-1.603, 0.219, 20.051], [-0.187, 4.592, 20.015]]}}], "notes_on_the_results": {"notes": ["the search could add or remove atoms at the chemical potentials given, as if from a reservoir, and the interface energy includes what that gained; had the two crystals been their only source, with pure elements left over, the same cells would give 2.56 J/m², or less if those elements reacted in turn"]}, "run_times": ["structure search with the learned potential PET-MAD, 2 runs (99 to 226 atoms): 665 to 1,209 s each on 16 vCPUs (AMD EPYC).", "r²SCAN relaxation in our DFT code (226 atoms): 585 s on 16 vCPUs (Intel Xeon).", "r²SCAN single point in our DFT code (226 atoms): 1,052 s on 16 vCPUs (Intel Xeon)."]}